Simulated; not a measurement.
{"formula": "BaSr3Pt8", "space_group": "R3m", "property": "optical response and colour of a metal", "method": {"name": "r²SCAN", "program": "dft", "known_error": "In our tests on 21 metals, its reflectance near 633 nm missed the measured one by 4 percentage points in the median, but by 19 to 28 in copper, TiN and AuAl₂, and in an earlier test by 38 in VN."}, "notes": ["The spectrum is that of independent particles, without local fields or spin–orbit coupling. The free electrons' damping isn't calculated, but taken as 0.1 eV. The transitions between bands are smeared by 0.1 eV, and their lifetimes, which would smooth peaks and dips, are left out.", "A reflectance is a flat surface's at normal incidence, and the colour is that of its mirror reflection in daylight. They and ε are means over polarisations. The film is free-standing and has that mean ε, and the sunlight is AM1.5G. The sphere is far smaller than the wavelength, and a value for a range is a mean over photon energy.", "The lowest plasmon is taken as the first energy at which ε₁ rises through zero with an ε₂ under 2, or under 5 if that zero is sharp. The strongest peak of energy loss can lie far higher. Over 8 eV ε₁ often grazes zero, so the plasmon can be many eV wide, and another zero could have counted. Its energy hasn't been tested against measurement."], "values": {"unscreened_plasma_energy_of_free_electrons_eV": 3.95, "polarisation_of_plasmon_and_onset": "none, as they are those of the mean ε", "lowest_plasmon_eV": 23.38, "interband_onset_eV": null, "reflectance_percent": {"450 nm": 47, "550 nm": 62, "633 nm": 63, "650 nm": 63}, "permittivity_at_633_nm": {"ε1": -7.4, "ε2": 25}, "interband_ε2": {"0.5 eV": 44, "0.75 eV": 25, "1 eV": 20, "1.25 eV": 20, "1.5 eV": 27, "2 eV": 23, "3 eV": 9.1, "5 eV": 7.5}, "plasmonic_quality_−ε1/ε2_at_633_nm": 0.3, "colour_CIELAB": {"L*": 83, "a*": -5, "b*": 13, "C*": 13}, "sunlight_absorbed_by_an_opaque_piece_percent": 42, "daylight_through_a_10_nm_film_percent": 24, "width_of_hyperbolic_range_eV": 0.0, "absorption_of_a_small_sphere_in_water_um2_per_um3": {"400 to 700 nm": 21, "700 to 1350 nm": 5.1}, "mean_interband_ε2_from_800_to_2500_nm": 25}, "structure": {"cell": {"a": 5.556, "c": 27.283}, "sites": [["Ba", "3a", 0, 0, 0], ["Sr", "3a", 0, 0, 0.1253], ["Sr", "3a", 0, 0, 0.5002], ["Sr", "3a", 0, 0, 0.6249], ["Pt", "3a", 0, 0, 0.3123], ["Pt", "3a", 0, 0, 0.8129], ["Pt", "9b", 0.166, 0.834, 0.3975], ["Pt", "9b", 0.1677, 0.8323, 0.8946]], "relaxed_in": "r²SCAN", "starting_structure": "a calculated one from the Alexandria database"}, "ground_state": {"method": "r²SCAN", "program": "dft", "energy_above_hull_meV_per_atom": 6, "magnetic_order": "none"}, "notes_on_the_results": {"notes": ["The free electrons' plasma energy is 3.95 eV (3.9 across c and 4.0 along c). The mean ε₁ first rises through zero at 1.05 eV, but with an ε₂ of 21 that is too damped to count as a plasmon. The lowest zero that is sharp, or has little loss, is the plasmon at 23.38 eV.", "Up to 8 eV, the mean ε₂ of the transitions between bands has local peaks of 32 at 1.7 eV and 5.8 at 7.0 eV. It is already over 1 at 0.3 eV, the lowest energy that is looked at, so no onset is given. A clear window, in which it stays under 1 just above the plasmon, is looked for only where the plasmon lies under 5 eV.", "The absorption of a small sphere of it in water has no strong, clear peak between 0.5 and 5 eV, but rises to 60 μm² per μm³ by 5 eV. The sphere's plasmon needs ε₁ near −3.5 and a small ε₂."]}, "run_times": {"this_property": ["r²SCAN single point with independent-particle optics (12 atoms, 256 k-points, 224 bands, k·p interpolation between the k-points): 4.0 min on 4 vCPUs (AMD EPYC)."]}}